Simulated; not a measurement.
{"material": "amorphous Sn₆₀Ga₃₁W₉ oxide", "nominal_atomic_percent": {"Ga": 10.56, "O": 65.93, "Sn": 20.44, "W": 3.07}, "how_its_cells_were_made": "The learned potential PET-MAD-S 1.6 cooled 6 melts of about 98 atoms (starting temperature 3200 to 4000 K) at 71 to 88 K/ps, with its pressure corrected to DFT's, to 45% of their starting temperature, and then to 300 K in a few ps. VASP, in r²SCAN+rVV10 without spin, then relaxed each glass's atoms and volume at 0 K. Springs kept the hot anions from pairing. So fast a quench leaves more disorder than a real glass has, and the composition may really crystallise or unmix.", "cells": 6, "density": {"method": "The volume that VASP's r²SCAN+rVV10 gave after the learned potential's quench.", "known_error": "It was 4% from the measured density (root mean square) in 45 oxide glasses and dense films.", "g_per_cm3": 6.37}, "thermal_conductivity": {"method": "Calculated by the harmonic theory of Allen and Feldman, in r²SCAN+rVV10 without spin, by our plane-wave PAW DFT code. That relaxed each cell's atoms again at its volume, to 0.003 eV/Å, and found its force constants by perturbation theory, at 500 eV and Γ. They were interpolated to 4×4×4 wavevectors, with the long-ranged forces of the Born charges. A mode's diffusivity sums its couplings to the others by the heat flux, and we gave that sum's delta function a Gaussian's standard deviation of 1.1 to 1.2 meV, which is four spacings of the lower half of the modes. The modes have Bose–Einstein statistics, and the structure is frozen at every temperature. Anharmonicity, the long free paths of sound waves, any electrons' heat and a film's interfaces are left out.", "known_error": "It usually reads low, and it failed its check on films. For about 55 bulk oxide glasses at room temperature, it gave a median 0.8 of the measured value, and 0.65 to 1.1 for eight in ten. About a quarter of those were measured as diffusivities, which we multiplied by our own heat capacities. For 19 oxide and nitride films the median was 0.8 too, but that range was 0.5 to 1.6, and it predicted the changes between one laboratory's films no better than assuming none. In–Zn and In–Ga–Zn oxides read 0.45 to 0.75, and no oxide of Hf or Zr could be checked. Other temperatures are nearly unchecked, and the cold values can be much lower still, as Si₃N₄'s was at 100 K.", "numerical_tests": "In tests on three to fourteen oxide cells each, other k-points, a higher cutoff or HSE06 moved the value at 300 K by under 2%. Twice the atoms moved Al₂O₃'s by 2%, and SiO₂'s by −1 ± 8%. VASP's force constants, with our own sum, agreed within 3% in two cells.", "at_300_k_w_per_m_k": 0.795, "its_standard_error_over_the_cells": 0.008, "by_cell_at_300_k_w_per_m_k": {"1": 0.777, "2": 0.781, "3": 0.808, "4": 0.78, "5": 0.827, "6": 0.795}, "thermal_diffusivity_at_300_k_mm2_per_s": 0.322, "by_temperature_w_per_m_k": {"100 K": 0.422, "150 K": 0.569, "200 K": 0.671, "250 K": 0.743, "300 K": 0.795, "400 K": 0.859, "500 K": 0.895, "600 K": 0.916}}, "minimum_thermal_conductivity": {"method": "Cahill and Pohl's formula, for comparison, with the speeds of sound from Voigt's averages of VASP's r²SCAN+rVV10 elastic constants. For those a learned potential proposed how the ions follow a strain.", "known_error": "For about 75 oxides and nitrides, the value at 300 K was a median 1.0 times the measured one, and 0.7 to 1.6 for eight in ten. Such cells' Young's moduli average about a fifth under the measured ones, so the speeds are probably a tenth low.", "longitudinal_and_transverse_speeds_km_per_s": [5.2, 2.71], "at_300_k_w_per_m_k": 0.97, "at_high_temperature_w_per_m_k": 1.1}, "thermodynamics": {"method": "Our harmonic sums over the same r²SCAN+rVV10 modes of our DFT code, at constant volume.", "known_error": "They weren't checked against measurements. They leave out anharmonicity, expansion, the glass transition and the configurational entropy.", "heat_capacity_j_per_g_k": {"100 K": 0.161, "150 K": 0.241, "200 K": 0.304, "250 K": 0.352, "300 K": 0.388, "400 K": 0.434, "500 K": 0.461, "600 K": 0.478}, "vibrational_entropy_at_300_k_j_per_k_and_mole_of_atoms": 19.4, "zero_point_energy_mev_per_atom": 70.6}, "vibrations": {"method": "Our sums over the same harmonic r²SCAN+rVV10 modes and Allen–Feldman diffusivities of our DFT code, with the cells pooled. A participation ratio is 1 where all atoms share a mode's energy equally.", "known_error": "They weren't checked against measurements. In four cells of various glasses, VASP's wavenumbers agreed within about 5 cm⁻¹ (root mean square). So small a cell describes the lowest band poorly, and overstates a localised mode's participation ratio.", "columns": ["per cent of the modes", "their mean diffusivity in mm²/s", "per cent of the conductivity at 300 K", "their mean participation ratio at Γ", "per cent of the infrared intensity at Γ, by the Born charges of every cell"], "by_wavenumber_per_cm": {"0 to 100": [8.3, 0.596, 20.4, 0.26, 1.0], "100 to 200": [19.0, 0.405, 30.8, 0.35, 5.0], "200 to 300": [17.8, 0.301, 20.0, 0.4, 13.7], "300 to 400": [12.5, 0.218, 9.1, 0.34, 15.7], "400 to 500": [11.5, 0.223, 7.4, 0.24, 18.1], "500 to 600": [10.7, 0.241, 6.3, 0.23, 18.8], "600 to 700": [8.8, 0.228, 4.0, 0.2, 13.1], "700 to 800": [7.1, 0.143, 1.6, 0.12, 8.1], "800 to 900": [2.9, 0.106, 0.4, 0.06, 4.9], "900 to 1000": [1.0, 0.023, 0.0, 0.04, 1.5], "1000 to 1100": [0.2, 0.007, 0.0, 0.02, 0.2]}}, "dielectric_response": {"method": "Perturbation theory in r²SCAN+rVV10 by our DFT code, on a shifted 2×2×2 mesh, with the ions' part from the harmonic modes at Γ. One soft mode can dominate that part in a cell, so these are medians over every cell.", "known_error": "These weren't themselves checked against measurements. In 356 oxide cells both constants were a median 2% above those of a method in VASP, whose static constant erred by about 25% against measured oxides. That one was 1.6 to 1.8 times too high for five of nine films with much La or Zr, and only 0.4 to 0.6 of the four highest measured constants, those of Nb₂O₅, SrTa₂O₆, LaLuO₃ and a bismuth borate.", "electronic_dielectric_constant": 4.17, "static_dielectric_constant": 14.8, "mean_born_charges_e": {"Ga": 3.17, "O": -2.07, "Sn": 4.15, "W": 5.72}}, "run_times": ["r²SCAN+rVV10 relaxation, perturbation theory with a field and Allen–Feldman sums in our DFT code, 6 runs (97 to 102 atoms): 566 to 705 s each on 16 vCPUs (AMD EPYC, Intel Xeon)."]}